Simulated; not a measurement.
{"film": "organosilicate glass (SiCOH) with one methyl group to each Si", "guest": "Rh", "charge": "0", "method": "Plane-wave PAW DFT in our DFT code, at Γ, in fixed periodic cells with one added atom of the guest. Many starts were proposed by a learned potential, and r²SCAN found every structure here, with a cutoff of 330 eV, coarse grids and a held total spin. Energies are single points at those structures, with a free spin and the program's search for lower electronic states, in r²SCAN, r²SCAN+rVV10 and PBEsol at 570 eV, and in HSE06 and DD-PBE0 at 510 eV. (The cutoffs are smooth, and the program's warnings quote their upper ends, 10% higher.) Another method may prefer another site, spin or path than r²SCAN's. DD-PBE0 is PBE0 with 1/ε∞ of exact exchange, here 0.47. A full shell with a wide gap was tested for a magnetic state only in r²SCAN. There is no spin–orbit coupling, and no thermal or zero-point term. A cell's highest filled and lowest empty Kohn–Sham levels are given where they lie at the guest, shifted for its images, which can put them outside the gap.", "cells": "The film is modelled by 5 periodic cells, with no surface, which were chosen from 12 for a low energy and a wide gap. Each was built from chosen groups, with no dangling bond, by Wooten, Winer and Weaire's bond switching on our own rough springs, at a chosen 1.3 g/cm³, so its chemistry is assumed, and a deposited film has more defects. The learned potential PET-MAD-S 1.6 then relaxed each, with or without a brief anneal, and kept whichever of 70 or more local disturbances lowered it, and r²SCAN+rVV10 relaxed it to zero stress. This record uses 3 of them.", "check_against_measurements": "This film and charge haven't been checked. In the method's main check, which it missed, singly charged ions' barriers in SiO₂ and As₂Se₃ were about a quarter too low. Six looser comparisons were from 56% too low to 31% too high, and four disputed or doubtful measurements were missed by factors of 2 to 9.", "known_errors": "Cells' barriers scatter by a median 21% of their mean. A missed chain leaves a barrier too high, and a missed site too low. Searched twice as hard from another seed, 11 barriers under 2.8 eV moved by a mean of 7% (37% at worst). Higher ones are usually too high: 11 moved by a mean of 12% (39% at worst), mostly downwards. The RPA, at r²SCAN's structures, differed from 113 full shells' barriers by a mean of 4%, and VASP's r²SCAN from 14 barriers by 1%. In cells four times as large, 9 barriers at charge +1 moved by a mean of 1.4%, and 3 other saddles weren't found again. Real films have rarer and deeper traps, and other defects, than a few small cells do.", "film_alone": {"atoms_in_a_cell": {"Si": 22, "C": 22, "O": 33, "H": 66}, "density_g_per_cm3": 1.5, "r²SCAN_permittivity_at_Γ_as_a_median_of_three_cells": {"static": 3.07, "optical": 2.14}, "gap_at_Γ_eV": {"r²SCAN": 6.06, "r²SCAN+rVV10": 5.91, "PBEsol": 5.47, "HSE06": 6.88, "DD-PBE0": 9.55}}, "definitions": "A cell's barrier is the highest top on the lowest chain of hops found that takes the guest from its lowest site to a site at least 10 Å away, and counts from the lowest site. The search, in r²SCAN, pulled the guest from the low sites in many directions, ran elastic bands between some of them, converged the saddles that mattered, and relaxed to both sides of each. The other methods were run only at the first site and r²SCAN's one or two highest tops, so they can miss their own highest. It's that atom's own barrier, with no field and no other defect. The charge is the whole cell's, and the barrier has no correction for its images. The film's strain energy is that of its atoms as they stand, with the guest taken away, over the untouched film. Its lasting change compares the last site with the first, each emptied and relaxed. Two of the film's atoms count as bonded up to 0.33 Å over their covalent radii's sum, unless both are Si, Ge, B or P and they share two or more N, O or C neighbours. A bond is listed as broken or made only if their distance also changes by over 0.5 Å, and a metal's contacts with metals, Si or Ge aren't listed.", "this_charge's_mean_energy_over_the_stablest_at_mid-gap_eV": {"r²SCAN": 0.0, "HSE06": 0.0}, "mean_barrier_eV": {"r²SCAN": 1.34, "r²SCAN+rVV10": 1.34, "PBEsol": 1.28, "HSE06": 1.16, "DD-PBE0": 1.0}, "methods_spread_percent_of_r²SCAN's": 25, "methods_agree_on_the_cells'_order": true, "rates": {"about": "log₁₀ of the rate a second of such a move, from each method's mean barrier, with an assumed prefactor of 10¹³ a second, no field, and the film and the charge unchanged. An error of 0.2 eV is 1.5 powers of ten at 400 °C.", "100 °C": {"r²SCAN": -5.1, "r²SCAN+rVV10": -5.1, "PBEsol": -4.3, "HSE06": -2.7, "DD-PBE0": -0.5, "r²SCAN's_slowest_and_fastest_cells": [-6.2, -4.1]}, "400 °C": {"r²SCAN": 3.0, "r²SCAN+rVV10": 3.0, "PBEsol": 3.4, "HSE06": 4.3, "DD-PBE0": 5.5, "r²SCAN's_slowest_and_fastest_cells": [2.4, 3.5]}}, "by_cell": {"cell 1": {"search": "231 pulls and 8 bands met 182 sites and 26 converged saddles, in 11,498 force calls, of which the last 3,961 gained little or nothing.", "barrier_eV": {"r²SCAN": 1.26, "r²SCAN+rVV10": 1.25, "PBEsol": 1.25, "HSE06": 1.13, "DD-PBE0": 0.96}, "r²SCAN": {"lowest_site": {"film's_bonds_changed": {"broken": {"Si–C": 1}}, "neighbours_Å": "C 2.02, Si 2.21, O 2.37, O 2.55", "guest's_Bader_charge_e": -0.25, "cell's_moment_μB": 1.0, "guest's_Hirshfeld_moment_μB": 0.89, "highest_filled_level": {"over_the_film's_valence_edge_eV": 2.32, "share_on_the_guest": 0.85}, "lowest_empty_level": {"over_the_film's_valence_edge_eV": 3.8, "share_on_the_guest": 0.79}, "film's_strain_energy_eV": 4.26, "atoms_within_3.6_Å_of_the_guest_xyz": "C -0.13 -0.90 -1.80; Si -1.61 -1.27 0.84; O 0.27 1.29 1.96; H 0.68 -0.45 -2.40; O 0.42 2.50 -0.26; H -1.08 -0.72 -2.31; H 0.02 -1.98 -1.78; Si 0.03 2.78 1.31; O -0.89 -2.25 1.96; O -2.70 -0.39 1.69; H 2.79 -0.40 1.59; O -2.47 -2.28 -0.11; Si 1.22 0.63 3.15; H -0.37 1.79 -3.06"}, "highest_top": {"distance_from_the_lowest_site_Å": 3.9, "film's_bonds_changed_since_then": {"made": {"Si–C": 1}}, "neighbours_Å": "H 1.71, O 2.29", "guest's_Bader_charge_e": 0.11, "cell's_moment_μB": 1.0, "guest's_Hirshfeld_moment_μB": 0.94, "highest_filled_level": {"over_the_film's_valence_edge_eV": 3.53, "share_on_the_guest": 0.79}, "lowest_empty_level": {"over_the_film's_valence_edge_eV": 4.81, "share_on_the_guest": 0.78}, "film's_strain_energy_eV": 0.57, "atoms_within_3.6_Å_of_the_guest_xyz": "H 1.71 -0.04 -0.07; O -1.30 -1.78 0.63; C 2.05 0.36 1.01; H -1.64 1.10 1.40; H -0.17 1.33 -2.18; H -1.95 -0.15 -1.66; H 2.17 1.44 1.02; Si 1.36 -0.30 2.60; H 1.57 1.57 -1.98; C 0.80 1.27 -2.69; O 0.64 -1.76 2.45; H 0.98 0.23 -2.96; H 3.06 -0.06 0.91; C -2.34 -1.16 -1.89; Si -0.54 -2.64 1.81; Si -2.67 -2.02 -0.29; C -2.18 1.08 2.36; H -1.61 -1.66 -2.52; H 0.35 -2.98 -1.73; H -0.25 3.40 0.83; O 0.41 0.74 3.41; H -2.57 0.07 2.50"}, "hops": [{"top_eV": 1.07, "neighbours_at_the_top_Å": "H 1.82, H 1.83, H 1.94, Si 2.60", "next_site_eV": 0.85, "neighbours_there_Å": "H 1.81, H 1.83, Si 2.57, Si 2.63", "guest_moves_Å": 3.5, "film's_largest_move_Å": 2.5, "lesser_sites_passed": 3}, {"top_eV": 1.26, "neighbours_at_the_top_Å": "H 1.71, O 2.29", "next_site_eV": 0.78, "neighbours_there_Å": "H 1.89, H 1.90, H 2.09, O 2.25", "guest_moves_Å": 2.8, "film's_largest_move_Å": 1.8, "lesser_sites_passed": 1}, {"top_eV": 1.21, "neighbours_at_the_top_Å": "H 1.81, H 2.01, O 2.31, Si 2.56", "next_site_eV": 0.85, "neighbours_there_Å": "H 1.89, H 1.91, H 2.00, H 2.05, H 2.07", "guest_moves_Å": 2.8, "film's_largest_move_Å": 0.7, "lesser_sites_passed": 2}, {"top_eV": 1.14, "neighbours_at_the_top_Å": "H 1.89, H 1.93, H 1.99, H 2.04, H 2.10", "next_site_eV": 0.77, "neighbours_there_Å": "H 1.90, H 1.92, H 2.00, H 2.08, H 2.18, H 2.29", "guest_moves_Å": 1.9, "film's_largest_move_Å": 1.1}, {"top_eV": 1.25, "neighbours_at_the_top_Å": "H 1.90, H 1.92, H 2.08, H 2.21, O 2.43", "next_site_eV": 0.86, "neighbours_there_Å": "H 1.78, H 1.89, H 2.14, H 2.27, O 2.62", "guest_moves_Å": 3.2, "film's_largest_move_Å": 2.0, "lesser_sites_passed": 5}, {"top_eV": 1.15, "neighbours_at_the_top_Å": "H 1.82, H 1.86, H 2.06", "next_site_eV": 0.97, "neighbours_there_Å": "H 1.78, H 1.87, H 2.01", "guest_moves_Å": 1.5, "film's_largest_move_Å": 1.3}], "film's_bonds_changed_at_the_end": {"made": {"Si–C": 1}}, "lasting_change_in_the_film_eV": 0.0}}, "cell 2": {"search": "8 paths that a learned potential proposed, 189 pulls (13 of them drawing together atoms of the film that had lost a bond) and 12 bands met 181 sites and 55 converged saddles, in 12,118 force calls, of which the last 4,130 gained little or nothing.", "barrier_eV": {"r²SCAN": 1.42, "r²SCAN+rVV10": 1.46, "PBEsol": 1.3, "HSE06": 1.2, "DD-PBE0": 1.09}, "r²SCAN": {"lowest_site": {"film's_bonds_changed": {"broken": {"Si–C": 1}}, "neighbours_Å": "C 2.04, Si 2.21, H 2.25, O 2.41", "guest's_Bader_charge_e": -0.24, "cell's_moment_μB": 1.0, "guest's_Hirshfeld_moment_μB": 0.87, "highest_filled_level": {"over_the_film's_valence_edge_eV": 2.29, "share_on_the_guest": 0.85}, "lowest_empty_level": {"over_the_film's_valence_edge_eV": 4.07, "share_on_the_guest": 0.77}, "film's_strain_energy_eV": 4.01, "atoms_within_3.6_Å_of_the_guest_xyz": "C -0.31 1.32 1.52; Si -0.52 -1.52 1.53; H 0.53 1.30 -1.75; O 0.67 -1.41 -1.84; H 0.67 1.59 1.91; H -0.77 2.22 1.08; H -0.95 1.02 2.35; O -2.68 -0.17 -0.50; H -0.66 2.54 -1.26; C 0.27 2.37 -1.81; O 2.65 0.16 -1.52; O -2.17 -1.41 1.78; Si 2.32 -1.40 -1.75; O -0.24 -3.08 1.02; H 2.56 -2.07 0.57; Si -0.63 -2.14 -2.51; O 0.18 -1.50 2.99; O -1.71 -0.99 -2.83; Si -3.30 -0.55 0.98"}, "highest_top": {"distance_from_the_lowest_site_Å": 6.8, "film's_bonds_changed_since_then": {"made": {"Si–C": 1}}, "neighbours_Å": "H 1.85, H 1.96, H 2.03, O 2.39, Si 2.60", "guest's_Bader_charge_e": 0.12, "cell's_moment_μB": 1.0, "guest's_Hirshfeld_moment_μB": 0.91, "highest_filled_level": {"over_the_film's_valence_edge_eV": 3.66, "share_on_the_guest": 0.73}, "lowest_empty_level": {"over_the_film's_valence_edge_eV": 4.66, "share_on_the_guest": 0.75}, "film's_strain_energy_eV": 0.33, "atoms_within_3.6_Å_of_the_guest_xyz": "H 0.51 -1.03 -1.45; H 1.12 0.34 1.57; H -1.01 -0.34 1.72; H -0.52 -2.00 1.13; O -0.20 2.20 -0.90; C 1.45 1.41 1.47; C -1.19 -1.44 1.79; H 1.54 -2.09 0.09; Si 1.29 2.25 -0.18; C 1.02 -0.53 -2.34; H 0.29 0.09 -2.87; H -2.91 0.25 -0.37; H -2.21 -1.62 1.46; H -2.18 -2.08 -0.92; H 0.98 1.97 2.28; O 2.42 1.79 -1.27; H -2.86 1.24 1.09; H 2.53 1.36 1.67; Si 2.59 0.39 -2.09; H 1.21 -1.39 -2.98; C 1.87 -2.92 0.73; H 1.57 -2.69 1.75"}, "hops": [{"top_eV": 1.39, "neighbours_at_the_top_Å": "H 1.78, H 1.93, H 1.95, H 2.16", "next_site_eV": 1.04, "neighbours_there_Å": "H 1.80, H 1.94, H 2.04, H 2.27, O 2.33", "guest_moves_Å": 6.3, "film's_largest_move_Å": 2.5, "lesser_sites_passed": 8}, {"top_eV": 1.42, "neighbours_at_the_top_Å": "H 1.85, H 1.96, H 2.03, O 2.39, Si 2.60", "next_site_eV": 0.19, "neighbours_there_Å": "H 1.94, C 2.01, Si 2.27", "guest_moves_Å": 2.0, "film's_largest_move_Å": 2.6, "lesser_sites_passed": 2}, {"top_eV": 1.42, "neighbours_at_the_top_Å": "H 1.97, H 2.03, H 2.25, Si 2.36", "next_site_eV": 1.12, "neighbours_there_Å": "H 1.71, H 1.93, H 2.01, H 2.19", "guest_moves_Å": 5.0, "film's_largest_move_Å": 2.5, "lesser_sites_passed": 4}, {"top_eV": 1.36, "neighbours_at_the_top_Å": "H 1.78, H 1.85, O 2.28", "next_site_eV": 0.37, "neighbours_there_Å": "H 1.53, C 2.04, O 2.33, O 2.59", "guest_moves_Å": 1.7, "film's_largest_move_Å": 1.5, "lesser_sites_passed": 1}, {"top_eV": 1.15, "neighbours_at_the_top_Å": "H 1.91, O 2.31, Si 2.39", "next_site_eV": 0.26, "neighbours_there_Å": "C 2.02, H 2.10, Si 2.24, O 2.57", "guest_moves_Å": 1.0, "film's_largest_move_Å": 1.6}, {"top_eV": 1.41, "neighbours_at_the_top_Å": "O 2.21, O 2.23, O 2.38, Si 2.50", "next_site_eV": 1.08, "neighbours_there_Å": "O 2.13, H 2.18, O 2.19", "guest_moves_Å": 2.4, "film's_largest_move_Å": 2.0, "lesser_sites_passed": 2}], "film's_bonds_changed_at_the_end": {"made": {"Si–C": 1}}, "lasting_change_in_the_film_eV": 0.0}}, "cell 3": {"search": "251 pulls and 18 bands met 192 sites and 31 converged saddles, in 14,434 force calls, of which the last 4,318 gained little or nothing.", "barrier_eV": {"r²SCAN": 1.32, "r²SCAN+rVV10": 1.32, "PBEsol": 1.28, "HSE06": 1.16, "DD-PBE0": 0.96}, "r²SCAN": {"lowest_site": {"film's_bonds_changed": {"broken": {"Si–C": 1}}, "neighbours_Å": "C 2.03, Si 2.22, O 2.46", "guest's_Bader_charge_e": -0.23, "cell's_moment_μB": 1.0, "guest's_Hirshfeld_moment_μB": 0.89, "highest_filled_level": {"over_the_film's_valence_edge_eV": 2.23, "share_on_the_guest": 0.88}, "lowest_empty_level": {"over_the_film's_valence_edge_eV": 3.98, "share_on_the_guest": 0.79}, "film's_strain_energy_eV": 4.03, "atoms_within_3.6_Å_of_the_guest_xyz": "C 0.55 -1.08 1.62; Si -0.99 -1.88 -0.65; O 1.04 2.21 0.32; H 1.51 -0.65 1.94; H -0.20 -0.93 2.41; H 0.68 -2.16 1.50; O 2.26 -1.32 -1.10; O -1.13 2.49 -1.01; Si -0.37 3.04 0.31; O 0.14 -2.92 -1.27; O -1.20 2.54 1.61; O -2.10 -1.66 -1.88; O -1.85 -2.76 0.47; O 3.25 0.96 -0.24; H -2.87 -0.20 1.87; Si 2.63 2.11 0.72"}, "highest_top": {"distance_from_the_lowest_site_Å": 3.3, "film's_bonds_changed_since_then": {"made": {"Si–C": 1}}, "neighbours_Å": "H 1.93, H 1.97, H 2.05, H 2.20", "guest's_Bader_charge_e": 0.11, "cell's_moment_μB": 1.0, "guest's_Hirshfeld_moment_μB": 0.91, "highest_filled_level": {"over_the_film's_valence_edge_eV": 3.61, "share_on_the_guest": 0.76}, "lowest_empty_level": {"over_the_film's_valence_edge_eV": 4.64, "share_on_the_guest": 0.72}, "film's_strain_energy_eV": 0.26, "atoms_within_3.6_Å_of_the_guest_xyz": "H -1.13 1.42 -0.66; H 1.64 -0.12 -1.09; H 1.64 1.22 0.20; H -2.20 0.05 0.04; H -0.60 -1.80 -1.50; C 2.22 0.74 -0.64; C -2.18 1.03 -0.46; H -0.97 -0.40 2.25; O 1.18 -1.96 1.77; H 2.32 1.48 -1.43; H -2.64 0.90 -1.44; H -0.01 3.34 0.17; H 0.13 -0.04 -3.36; O 1.91 0.36 2.76; C -0.78 -2.81 -1.91; C -1.53 -0.95 3.02; Si 2.45 -1.12 2.39"}, "hops": [{"top_eV": 1.32, "neighbours_at_the_top_Å": "H 1.93, H 1.97, H 2.05, H 2.20", "next_site_eV": 1.09, "neighbours_there_Å": "H 1.88, H 1.91, H 2.02, H 2.11", "guest_moves_Å": 4.1, "film's_largest_move_Å": 3.0, "lesser_sites_passed": 3}, {"top_eV": 1.31, "neighbours_at_the_top_Å": "H 1.81, H 2.06, H 2.12, O 2.37", "next_site_eV": 1.1, "neighbours_there_Å": "H 1.91, H 1.92, O 2.29, O 2.53", "guest_moves_Å": 2.6, "film's_largest_move_Å": 1.6, "lesser_sites_passed": 1}, {"top_eV": 1.32, "neighbours_at_the_top_Å": "H 1.85, H 1.93, H 1.97, O 2.66", "next_site_eV": 0.28, "neighbours_there_Å": "C 2.03, H 2.18, Si 2.23, O 2.37", "guest_moves_Å": 2.0, "film's_largest_move_Å": 3.3, "lesser_sites_passed": 3}, {"top_eV": 0.52, "neighbours_at_the_top_Å": "C 2.01, H 2.11, Si 2.24", "next_site_eV": 0.29, "neighbours_there_Å": "H 1.96, C 2.02, Si 2.25", "guest_moves_Å": 1.6, "film's_largest_move_Å": 1.7}, {"top_eV": 0.6, "top_is": "the highest point of a pull or a band, as no saddle converged", "neighbours_at_the_top_Å": "C 2.02, H 2.19, Si 2.25", "next_site_eV": 0.31, "neighbours_there_Å": "H 2.00, C 2.02, Si 2.23", "guest_moves_Å": 2.9, "film's_largest_move_Å": 2.3, "lesser_sites_passed": 1}, {"top_eV": 1.04, "top_is": "the highest point of a pull or a band, as no saddle converged", "neighbours_at_the_top_Å": "H 1.99, C 2.06, H 2.20, Si 2.20, H 2.23", "next_site_eV": 0.71, "neighbours_there_Å": "C 2.05, H 2.08, Si 2.20, H 2.23, O 2.42", "guest_moves_Å": 1.9, "film's_largest_move_Å": 2.3}], "film's_bonds_changed_at_the_end": {"broken": {"Si–C": 1}, "made": {"Si–C": 1}}, "lasting_change_in_the_film_eV": 0.0}}}, "run_times": ["further relaxations at one charge, in r²SCAN at the searches' cutoff, in our DFT code, 3 runs (144 atoms): 1,759 to 3,274 s each on 16 vCPUs (AMD EPYC, Intel Xeon).", "a stretch of the search for hops, in r²SCAN at the searches' cutoff, in our DFT code, 4 runs (144 atoms): 957 to 3,966 s each on one H100.", "bands that could complete a lower chain, in r²SCAN at the searches' cutoff, in our DFT code (144 atoms): 38 s on one H100.", "single points in r²SCAN, with the search for lower states, in our DFT code, 9 runs (143 to 144 atoms): 220 to 1,157 s each on 8 vCPUs (AMD EPYC, Intel Xeon).", "single points in r²SCAN, then r²SCAN+rVV10, then PBEsol, with the search for lower states, in our DFT code, 9 runs (144 atoms): 209 to 640 s each on 8 vCPUs (AMD EPYC, Intel Xeon).", "single points in HSE06, then DD-PBE0, with the search for lower states, in our DFT code, 7 runs (144 atoms): 31 to 42 s each on one H100.", "relaxations of the film with the guest taken out, in r²SCAN at the searches' cutoff, in our DFT code, 3 runs (143 atoms): 521 to 693 s each on 4 vCPUs (Intel Xeon).", "searches for saddles and their ends with a learned potential, and not DFT, 2 runs (144 atoms): 986 to 1,068 s each on one shared H100.", "saddles from proposed paths, in r²SCAN at the searches' cutoff, in our DFT code (144 atoms): 505 s on one H100.", "single points in HSE06, then DD-PBE0, with the search for lower states, in our DFT code, 2 runs (144 atoms): 947 to 1,319 s each on 16 vCPUs (Intel Xeon)."]}